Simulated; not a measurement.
{"material": "amorphous Al₃₇Ta₃₅Hf₂₈ oxide", "nominal_atomic_percent": {"Al": 12.37, "Hf": 9.36, "O": 66.56, "Ta": 11.71}, "how_its_cells_were_made": "The learned potential PET-MAD-S 1.6 cooled 6 melts of about 100 atoms (starting temperature 4100 to 4500 K) at 90 to 99 K/ps, with its pressure corrected to DFT's, to 45% of their starting temperature, and then to 300 K in a few ps. VASP, in r²SCAN+rVV10 without spin, then relaxed each glass's atoms and volume at 0 K. Springs kept the hot anions from pairing. So fast a quench leaves more disorder than a real glass has, and the composition may really crystallise or unmix.", "cell": "Number 6 of 6. One cell's values scatter about the glass's.", "atoms_in_the_cell": {"Al": 12, "Hf": 9, "O": 66, "Ta": 12}, "structure": {"method": "A learned potential's quench, last relaxed in r²SCAN+rVV10 by our DFT code.", "cubic_cell_side_angstrom": 10.57, "positions_angstrom": {"Al": [[2.64, 6.45, 1.42], [8.14, 3.03, 4.75], [0.58, 5.99, 6.85], [5.29, 4.43, 4.55], [0.13, 2.48, 4.45], [6.88, 0.58, 9.22], [1.3, 7.38, 9.05], [9.01, 9.35, 5.19], [2.08, 5.18, 4.5], [8.6, 6.02, 5.22], [6.35, 2.46, 0.94], [4.14, 8.95, 3.23]], "Hf": [[2.78, 2.84, 2.71], [0.5, 4.2, 10.28], [6.94, 10.11, 2.7], [1.79, 1.43, 9.6], [0.39, 9.2, 0.61], [8.69, 5.07, 8.52], [9.38, 1.79, 7.47], [8.74, 5.1, 1.85], [3.96, 9.28, 8.03]], "O": [[7.4, 9.13, 5.87], [0.56, 6.1, 5.02], [9.16, 2.2, 3.51], [7.71, 1.57, 6.04], [0.9, 9.2, 9.13], [7.47, 1.19, 1.75], [4.62, 10.2, 2.09], [10.29, 3.85, 1.69], [6.39, 3.09, 4.57], [2.07, 10.45, 0.51], [9.17, 7.58, 4.69], [5.77, 0.9, 0.04], [4.58, 2.4, 6.34], [7.15, 6.19, 0.94], [0.23, 2.18, 0.07], [4.38, 5.79, 0.73], [6.99, 9.41, 9.18], [0.9, 9.09, 2.59], [3.17, 2.07, 0.66], [5.89, 0.41, 4.13], [2.33, 3.37, 9.37], [5.74, 8.3, 3.7], [2.89, 9.33, 4.27], [3.63, 4.33, 3.95], [1.31, 3.66, 3.98], [9.72, 0.12, 1.04], [0.63, 0.96, 8.03], [3.52, 0.53, 8.96], [8.61, 9.93, 3.59], [4.12, 6.99, 5.42], [7.92, 3.36, 1.08], [1.56, 7.32, 0.29], [9.48, 10.3, 6.68], [0.71, 5.72, 8.7], [4.28, 4.78, 8.65], [4.39, 8.98, 10.06], [7.43, 6.61, 8.88], [9.97, 3.48, 8.58], [9.83, 6.82, 2.31], [0.83, 1.06, 5.29], [6.64, 8.51, 1.32], [5.88, 5.6, 3.31], [9.37, 5.68, 6.77], [1.9, 6.4, 3.09], [2.93, 7.4, 8.29], [9.32, 8.21, 10.42], [9.65, 3.08, 5.8], [8.5, 4.77, 3.97], [4.89, 3.3, 1.67], [5.64, 3.26, 9.88], [3.1, 1.26, 3.72], [5.98, 1.44, 7.98], [8.4, 1.33, 9.1], [3.85, 7.66, 2.07], [5.27, 7.6, 7.54], [6.95, 6.45, 5.64], [0.81, 1.49, 2.68], [0.39, 9.18, 5.01], [9.39, 5.35, 10.43], [7.27, 3.87, 7.72], [2.26, 4.63, 1.03], [5.13, 4.77, 6.35], [2.46, 9.79, 6.83], [5.11, 9.94, 6.48], [0.53, 7.73, 7.28], [2.28, 5.3, 6.42]], "Ta": [[5.87, 1.09, 5.85], [3.89, 6.14, 7.1], [9.44, 1.92, 1.59], [7.55, 7.94, 10.17], [4.05, 10.57, 0.34], [5.98, 8.0, 5.75], [1.57, 0.05, 3.89], [0.31, 7.51, 3.67], [5.63, 6.79, 1.97], [3.91, 3.95, 10.56], [0.66, 9.65, 7.17], [5.5, 3.38, 7.83]]}}, "density": {"method": "The volume that VASP's r²SCAN+rVV10 gave after the learned potential's quench.", "known_error": "It was 4% from the measured density (root mean square) in 45 oxide glasses and dense films.", "g_per_cm3": 7.25}, "thermal_conductivity": {"method": "Calculated by the harmonic theory of Allen and Feldman, in r²SCAN+rVV10 without spin, by our plane-wave PAW DFT code. That relaxed the cell's atoms again at its volume, to 0.003 eV/Å, and found its force constants by perturbation theory, at 500 eV and Γ. They were interpolated to 4×4×4 wavevectors, with the long-ranged forces of the Born charges. A mode's diffusivity sums its couplings to the others by the heat flux, and we gave that sum's delta function a Gaussian's standard deviation of 1.3 meV, which is four spacings of the lower half of the modes. The modes have Bose–Einstein statistics, and the structure is frozen at every temperature. Anharmonicity, the long free paths of sound waves, any electrons' heat and a film's interfaces are left out.", "known_error": "It usually reads low, and it failed its check on films. For about 55 bulk oxide glasses at room temperature, it gave a median 0.8 of the measured value, and 0.65 to 1.1 for eight in ten. About a quarter of those were measured as diffusivities, which we multiplied by our own heat capacities. For 19 oxide and nitride films the median was 0.8 too, but that range was 0.5 to 1.6, and it predicted the changes between one laboratory's films no better than assuming none. In–Zn and In–Ga–Zn oxides read 0.45 to 0.75, and no oxide of Hf or Zr could be checked. Other temperatures are nearly unchecked, and the cold values can be much lower still, as Si₃N₄'s was at 100 K.", "at_300_k_w_per_m_k": 0.845, "along_x_y_and_z_at_300_k_w_per_m_k": [0.826, 0.89, 0.819], "by_temperature_w_per_m_k": {"100 K": 0.375, "150 K": 0.538, "200 K": 0.669, "250 K": 0.77, "300 K": 0.845, "400 K": 0.944, "500 K": 1.0, "600 K": 1.04}}, "dielectric_response": {"method": "Perturbation theory in r²SCAN+rVV10 by our DFT code, on a shifted 2×2×2 mesh, with the ions' part from the harmonic modes at Γ. One soft mode can dominate that part in a cell.", "known_error": "These weren't themselves checked against measurements. In 356 oxide cells both constants were a median 2% above those of a method in VASP, whose static constant erred by about 25% against measured oxides. That one was 1.6 to 1.8 times too high for five of nine films with much La or Zr, and only 0.4 to 0.6 of the four highest measured constants, those of Nb₂O₅, SrTa₂O₆, LaLuO₃ and a bismuth borate.", "electronic_dielectric_constant": 3.97, "static_dielectric_constant": 15.1, "mean_born_charges_e": {"Al": 3.1, "Hf": 5.03, "O": -2.25, "Ta": 5.51}}, "run_times": ["r²SCAN+rVV10 relaxation, perturbation theory with a field and Allen–Feldman sums in our DFT code (99 atoms): 584 s on 16 vCPUs (AMD EPYC)."]}